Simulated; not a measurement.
{"formula": "BaC2", "space_group": "C2/c", "property": "band gap under pressure", "method": {"name": "r²SCAN, from cells of slightly less and more volume with the shape and atoms relaxed, at 0 K", "program": "dft", "known_error": "In our tests of r²SCAN on nine mostly stiff crystals without moments, the gap's dE/d ln V was on average 1.0 eV from the measured one and its dE/dP 7 meV per GPa, though a soft crystal's error per GPa can be many times that."}, "notes": ["The remaining notes are on the crystal's structure and ground state.", "The gap in r²SCAN is typically 20 to 30% too narrow, by our tests."], "structure": {"cell": {"a": 7.572, "b": 4.78, "c": 8.185, "beta": 108.81}, "sites": [["Ba", "4e", 0, 0.1864, 0.25], ["C", "8f", 0.2323, 0.3495, 0.9472]], "relaxed_in": "r²SCAN", "starting_structure": "a calculated one from the Materials Project"}, "values": {"gap_slope_with_pressure_meV_per_GPa": -115, "gap_slope_with_log_volume_eV": 4.56, "least_direct_gap_slope_with_log_volume_eV": 4.11, "hydrostatic_bulk_modulus_GPa": 39.8}, "ground_state": {"method": "r²SCAN", "program": "dft", "energy_above_hull_meV_per_atom": 44, "band_gap_eV": 2.33, "magnetic_order": "none"}, "notes_on_the_results": {"notes": ["With 2% less and more volume (steps of 0.02 in ln V), and the shape and atoms relaxed, the pressure changes by +0.83 and −0.76 GPa, which is a bulk modulus of 39.8 GPa. Each 1% of volume changes a by 0.45%, b by 0.17% and c by 0.52%, and the angles too.", "The r²SCAN gap changes by −92 meV when squeezed and by +91 meV when stretched, so dE/d ln V is 4.56 eV and dE/dP is −114.7 meV per GPa.", "The least direct gap changes by −84 meV when squeezed and by +81 meV when stretched, so its dE/d ln V is 4.11 eV and its dE/dP is −103.4 meV per GPa."]}, "run_times": {"this_property": ["r²SCAN relaxation in a fixed cell, 9 runs (6 atoms, 288 k-points): from 6 s (1 step) to 17 s (4 steps) on 16 vCPUs (AMD EPYC), summing to 96 s.", "r²SCAN single point with band energies, 3 runs (6 atoms, 75 k-points, bands at 79 k-points): 8 to 11 s each on 4 vCPUs (AMD EPYC), summing to 29 s.", "Together these used 28 vCPU-minutes."]}}